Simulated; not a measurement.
{"formula": "TbFe4P12", "space_group": "Im-3", "property": "relaxed structure and formation energy", "method": {"name": "r²SCAN", "program": "our DFT code", "known_error": "On compounds of trivalent lanthanides with 4f in the core in our tests, it missed measured volumes by 1.5% and five formation enthalpies by 0.1 eV per atom on average. Its competing phases and elements may have used one too. Put on one zero, their energies agreed within 0.13 meV per atom in nine of ten, but about one magnetic run in fifty ended in another state."}, "notes": ["A learned potential took the relaxation's first steps, and DFT finished it. No distortion of lower symmetry was looked for, except any that an order of spins or orbitals brings, so the crystal may be unstable against one.", "The hull is built from a list of measured and predicted phases of these elements, in the same method. Most of those were relaxed by a learned potential and then loosely by DFT, which in a few left the potential's cell as it was.", "The states at the Fermi level are averaged over about 0.1 eV.", "Our list of phases has no other structure of this formula, so none was compared.", "Tb is calculated as trivalent, with its 4f electrons held in the core, so their moment and levels are left out. Its PAW file is pslibrary's, regenerated with an added f projector that was set by agreement with VASP.", "Holding 4f in the core leaves false steps in formation energy from one lanthanide to the next. The energy above the hull mostly cancels these steps. r²SCAN puts the magnetic metals Cr, Fe and Co too low in energy beside many of their compounds, so one that has been made can seem unstable, most of all where that element is among its competing phases. In our tests, the formation energies of CoSb, Co₂P, Zr₂Co, HfCo₂, FeGe, FeSi and Cr₃Si lay about 0.1 to 0.2 eV per atom above measured ones, but those of Pt's alloys with Cr or Fe (CrPt₃, FePt, FePt₃ and Fe₃Pt) lay about as far below. A frozen 4f shell overstates the lanthanides' contraction."], "values": {"formation_energy_eV_per_atom": -0.543, "energy_above_hull_meV_per_atom": 24, "band_gap_eV": 0.0, "states_at_fermi_level_per_eV_per_atom": 0.37, "unenhanced_sommerfeld_coefficient_mJ_per_K2_per_mol_of_atoms": 0.88, "density_g_per_cm3": 5.36, "volume_Å3_per_atom": 13.73, "magnetic_order_without_4f_moments": "none", "dimensions_of_bonding": 3, "is_polar": false, "nearest_neighbours_Å": {"Fe–P": 2.23, "Tb–P": 2.97}, "neighbours": {"Tb": "12 P at 2.97 Å and 8 Fe at 3.36 Å [distorted TbP₁₂ icosahedron]", "Fe": "6 P at 2.23 Å and 2 Tb at 3.36 Å [FeP₆ octahedron, angles 83 to 97°]", "P": "2 Fe at 2.23 Å, 2 P at 2.29 and 2.33 Å and 1 Tb at 2.97 Å"}, "shortest_distances_of_other_pairs_Å": {"Fe–Fe": 3.88}, "lowest_mixture_of_other_formulas": [{"formula": "FeP2", "space_group": "Pnnm", "share_of_atoms": 0.441, "formation_energy_eV_per_atom": -0.433, "structure_is_from": "the Materials Project"}, {"formula": "FeP4", "space_group": "C2/c", "share_of_atoms": 0.441, "formation_energy_eV_per_atom": -0.353, "structure_is_from": "the Materials Project"}, {"formula": "TbP", "space_group": "Fm-3m", "share_of_atoms": 0.118, "formation_energy_eV_per_atom": -1.874, "structure_is_from": "the Materials Project"}], "energy_above_that_mixture_meV_per_atom": 24}, "structure": {"cell": {"a": 7.758}, "sites": [["Tb", "2a", 0, 0, 0], ["Fe", "8c", 0.25, 0.25, 0.25], ["P", "24g", 0, 0.15, 0.3522]], "relaxed_in": "r²SCAN", "before_relaxation": {"source": "a calculated one from the Materials Project", "space_group": "Im-3", "cell": {"a": 7.747}, "sites": [["Tb", "2a", 0, 0, 0], ["Fe", "8c", 0.25, 0.25, 0.25], ["P", "24g", 0, 0.1499, 0.3524]]}}, "notes_on_the_results": {"notes": ["Through its 12 P, Tb shares faces with 8 Fe. Through its 6 P, Fe shares faces with 2 Tb, and corners with 6 Fe (Fe–P–Fe 120°).", "The formation energy is relative to hcp Tb (taken without spin, though weak 5d moments would lower that metal by about 20 meV per atom in r²SCAN with 4f frozen), ferromagnetic bcc Fe and black P (measured enthalpies usually start from red P or else from white P, which lies higher).", "The relaxed crystal is itself among the listed phases, one from the Materials Project, and the Materials Project or the COD lists a sample in its space group.", "No lower state came from starting with parallel or opposed spins. The first, coarse run had moments, which died in the relaxation."]}, "run_times": {"relaxation_and_ground_state": ["The learned potential PET-OMat, first guess at the structure, which DFT may not use (17 atoms): 9 s on 4 vCPUs (AMD EPYC).", "Our DFT code, r²SCAN single point, 7 runs (17 atoms): from 11 s (4×4×4 k-mesh, spin-polarised) to 20 s (6×6×6 k-mesh, spin-polarised, light settings) on 4 vCPUs (AMD EPYC), summing to 1.9 min.", "Our DFT code, r²SCAN single point (34 atoms, 54 k-points, spin-polarised, light settings): 37 s on 16 vCPUs (AMD EPYC).", "Our DFT code, r²SCAN relaxation, 2 runs (17 atoms, 6×6×6 k-mesh, spin-polarised, 5 steps): 10 to 12 s each on 16 vCPUs (AMD EPYC).", "Our DFT code, r²SCAN single point, 2 runs (spin-polarised, light settings): 17 s (17 atoms, 5×5×5 k-mesh) and 19 s (34 atoms, 54 k-points) on 16 vCPUs (AMD EPYC).", "Our DFT code, r²SCAN single point with band energies (17 atoms, 6×6×6 k-mesh, bands at 57 k-points): 8 s on 16 vCPUs (AMD EPYC).", "Together these used 35 vCPU-minutes."]}}